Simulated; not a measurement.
{"formula": "Sc4Mg5Ag", "space_group": "P4/mmm", "property": "plasma frequency and Fermi velocity", "method": {"name": "r²SCAN", "program": "The DFT code and BoltzTraP2 26.3.1", "known_error": "In our tests on 28 metals, its plasma frequencies missed the measured ones by 13% in the median and were mostly too high, most of all in the magnets Fe and FeSn, at 1.7 and 2.6 times the measured."}, "notes": ["BoltzTraP2 interpolated the bands from 2187 irreducible k-points. The sums over the Fermi surface are at 300 K, without spin–orbit coupling. The plasma frequency is Drude's, unscreened. All electrons are taken to have one mean free path λ, which isn't calculated. Correlations that make electrons heavier are left out.", "These are the figures of the magnetic order that is given, and can change much with that order."], "caution": "The crystal's structure or ground state is in some doubt; see the notes after the results.", "values": {"plasma_frequency_eV": 2.51, "rms_fermi_velocity_1e5_m_per_s": 2.46, "resistivity_times_mean_free_path_1e-16_ohm_m2": 23.0, "lowest_plasma_frequency_eV": 1.92, "highest_plasma_frequency_eV": 2.75, "resistivity_times_mean_free_path_along_best_axis_1e-16_ohm_m2": 19.2, "resistivity_times_mean_free_path_along_worst_axis_1e-16_ohm_m2": 37.7}, "structure": {"cell": {"a": 3.491, "c": 18.216}, "sites": [["Sc", "2g", 0, 0, 0.1047], ["Sc", "2g", 0, 0, 0.3074], ["Mg", "1c", 0.5, 0.5, 0], ["Mg", "2h", 0.5, 0.5, 0.2066], ["Mg", "2h", 0.5, 0.5, 0.4162], ["Ag", "1b", 0, 0, 0.5]], "relaxed_in": "r²SCAN", "starting_structure": "a calculated one from the Alexandria database"}, "ground_state": {"method": "r²SCAN", "program": "dft", "energy_above_hull_meV_per_atom": 21, "magnetic_order": "antiferromagnetic", "kind_of_order_is_decided_in_this_method": false}, "notes_on_the_results": {"notes": ["The plasma frequency is 2.75 eV in the ab plane and 1.92 along c, with a root mean square of 2.51. On their own k-mesh, these sums have 0.88 states per eV and atom at the Fermi level.", "The resistivity times λ is 19.2 × 10⁻¹⁶ Ω m² in the ab plane and 37.7 along c, with a harmonic mean of 23.0.", "The remaining notes are on the crystal's structure and ground state.", "The magnetic order is undecided, since the lowest states are too close to rank with confidence. DFT often gives a metal weak moments that the real one lacks, so this one's may not be real."]}, "run_times": {"this_property": ["r²SCAN single point with band energies, 16 runs (20 atoms, 196 k-points, spin-polarised): from 34 s (bands at 36 k-points) to 2.5 min (bands at 320 k-points) on 16 vCPUs (AMD EPYC), summing to 28 min.", "BoltzTraP2, band interpolation and Boltzmann transport, 6 runs (20 atoms, 32 bands): from 4 s (78 irreducible k-points) to 58 s (2,187 irreducible k-points) on 4 vCPUs (AMD EPYC), summing to 97 s.", "Together these used 7.6 vCPU-hours."]}}